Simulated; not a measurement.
{"formula": "BaMgH3F", "space_group": "Cmcm", "property": "refractive index and optical absorption", "method": {"name": "r²SCAN by independent particles, moved to HSE06's gap, without excitons, local fields, phonons or spin–orbit coupling", "program": "dft", "known_error": "In our tests on 54 crystals with direct gaps over 1.2 eV, it missed the refractive index measured below the gap by 3% on average, while Abbe numbers were about a quarter too high, and absorption near the edge was often only half the measured."}, "notes": ["The onsets share the error of HSE06's gap. In our tests on 150 semiconductors to which it gave 1 to 4 eV, HSE06 missed the measured gap by 0.3 eV on average, and was up to about 1 eV too narrow in ionic ones.", "Coordinates of k are in the reciprocal axes of the conventional cell.", "The remaining notes are on the crystal's structure and ground state.", "The gap in r²SCAN is typically 20 to 30% too narrow, by our tests."], "values": {"refractive_index_at_long_wavelengths": 1.83, "electronic_permittivity": 3.35, "refractive_index_at_589_nm": 1.88, "refractive_index_at_589_nm_by_polarisation": {"along a": 1.86, "along b": 1.88, "along c": 1.9}, "birefringence_at_long_wavelengths": 0.023, "birefringence_at_589_nm": 0.033, "abbe_number": 23, "onset_of_direct_absorption_at_1_per_μm_eV": 3.91, "onset_above_band_gap_eV": 1.21, "onset_of_direct_absorption_at_10_per_μm_eV": 4.59, "direct_absorption_at_589_nm_per_μm": 0, "efficiency_of_an_ideal_solar_cell_0.5_μm_thick_by_direct_absorption_percent": 0.3}, "structure": {"cell": {"a": 4.163, "b": 13.703, "c": 5.647}, "sites": [["Ba", "4c", 0, 0.3636, 0.25], ["Mg", "4c", 0, 0.096, 0.25], ["H", "4a", 0, 0, 0], ["H", "8f", 0, 0.1899, 0.0093], ["F", "4c", 0, 0.5831, 0.25]], "relaxed_in": "r²SCAN", "starting_structure": "a calculated one, made by putting other elements into a structure from the Materials Project or the Crystallography Open Database and relaxing it with the learned potential PET-OMat"}, "ground_state": {"method": "r²SCAN", "program": "dft", "energy_above_hull_meV_per_atom": 24, "magnetic_order": "none"}, "notes_on_the_results": {"notes": ["Every transition is moved up by 0.52 eV, which makes the least direct gap 3.21 eV, as in HSE06. The band gap in HSE06 is 2.70 eV, and without phonons nothing is absorbed between the two.", "The transition across r²SCAN's least direct gap, at a point near k = (0, 0.36, 0), is forbidden or nearly so: its Kane energy 2|p|²/m is under 0.01 eV. The first transition at that point whose mean Kane energy is 1 eV or more lies 0.94 eV higher.", "Direct absorption that is under 1 per μm, but can still matter in a thick piece, begins at the least direct gap of 3.21 eV.", "Some polarisation reaches 1 per μm at 3.69 eV, and at 4.72 eV all of them do, a spread of 1.03 eV. By axis, it is first reached at 4.37 eV along a, 4.72 eV along b and 3.69 eV along c.", "Up to 10 eV, the mean ε₂, smoothed by 0.1 eV, has peaks of 4.5 at 6.0 eV, 4.2 at 7.0 eV and 3.4 at 8.4 eV.", "Sunlight (AM1.5G) offers 4.0 mA/cm² above the band gap of 2.70 eV, of which a film 500 nm thick on a mirror, with no reflection at its front, absorbs 0.2 by direct transitions. With only the radiative loss of a perfect absorber with that gap, a film's efficiency would be 0.3%. With so indirect a gap a real film also absorbs with a phonon's help, as silicon does, and could be far more efficient."]}, "run_times": {"this_property": ["HSE06 single point with band energies (12 atoms, 72 k-points, bands at 1 k-point): 15 s on 16 vCPUs (Intel Xeon).", "r²SCAN single point with independent-particle optics (12 atoms, 135 k-points, 76 bands, k·p interpolation between the k-points): 77 s on 4 vCPUs (Intel Xeon).", "r²SCAN single point with independent-particle optics (12 atoms, 135 k-points, 1 k-point for the optics, 30 empty bands): 9 s on 4 vCPUs (Intel Xeon).", "Together these used 9.7 vCPU-minutes."]}}